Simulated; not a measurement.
{"formula": "Cs2Zr(IO3)6", "space_group": "R-3", "property": "core-level binding energy in X-ray photoemission", "of": {"line": "Zr 3d5/2"}, "method": {"name": "HSE06 without the valence electrons' spin–orbit coupling, with a core electron taken out of one atom in a supercell of 54 atoms, and the valence electrons relaxed (ΔSCF)", "program": "dft", "known_error": "In our tests without moments, this calculation in HSE06 put 15 measured lines of elements past Ti too low by 0.4 to 2.8 eV, so only differences between one element's crystals should be set against measurements."}, "notes": ["The hole leaves the supercell charged. The DFT code adds 0.57 eV for its periodic images, with the electrons' permittivity of 3.6 to 3.7 that it gives in r²SCAN.", "Counted from the valence band's top, an energy tells as much of that top as of the atom's charge, and a spectrum that is counted from the Fermi level would lie higher.", "The energies are the calculation's own, with no measured line to set their scale. In the supercell, the DFT code's search for a lower state of the electrons was off. Satellites, vibrations and surfaces are left out.", "The remaining notes are on the crystal's structure and ground state.", "The gap in r²SCAN is typically 20 to 30% too narrow, by our tests."], "values": {"binding_energy_from_the_valence_band_top_eV": 178.72, "counted_from": "the valence band's top"}, "structure": {"cell": {"a": 11.858, "c": 11.83}, "sites": [["Cs", "6c", 0, 0, 0.3377], ["Zr", "3a", 0, 0, 0], ["I", "18f", 0.0187, 0.398, 0.7788], ["O", "18f", 0.0371, 0.1537, 0.1076], ["O", "18f", 0.0362, 0.5793, 0.3574], ["O", "18f", 0.0601, 0.5416, 0.1297]], "relaxed_in": "r²SCAN", "starting_structure": "a measured one from the Crystallography Open Database"}, "ground_state": {"method": "r²SCAN", "program": "dft", "energy_above_hull_meV_per_atom": 0, "magnetic_order": "none"}, "notes_on_the_results": {"notes": ["The same calculation in plain r²SCAN gives 180.42 eV. Part of that difference is the core's own, and alike in all of the element's crystals."]}, "run_times": {"this_property": ["HSE06 single point (27 atoms, 18 k-points): 28 s on 16 vCPUs (AMD EPYC).", "r²SCAN DFPT permittivity and Born charges with their ground state (27 atoms, 3×3×3 k-mesh, further k-points of its own for the field's response): 18 s on 16 vCPUs (AMD EPYC).", "pydefect, image-charge correction: 2 s on 4 vCPUs (AMD EPYC).", "HSE06 ΔSCF core-level binding energy from a ground state and a spin-polarised core-hole run (54 atoms, 9 k-points): 15 min on 16 vCPUs (AMD EPYC).", "r²SCAN single point (27 atoms, 18 k-points): 13 s on 4 vCPUs (AMD EPYC).", "r²SCAN ΔSCF core-level binding energy from a ground state and a spin-polarised core-hole run (54 atoms, 9 k-points): 56 s on 16 vCPUs (AMD EPYC).", "Together these used 4.4 vCPU-hours."]}}